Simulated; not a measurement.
{"formula": "LiTc2Br8", "space_group": "P1", "property": "Bader charges", "method": {"name": "r²SCAN+rVV10, with Bader's analysis of the density", "program": "our DFT code", "known_error": "In our tests on over 100 crystals, our DFT code's and VASP's mean charges of an element differed by 0.01 e in the median, and by about 0.3 e at most, in perchlorates, where our DFT code's match a calculation with all the electrons."}, "notes": ["Sites are numbered by element in the order of the structure's list, and are given only where an element's atoms differ by 0.05 e or more.", "A Bader charge is not an oxidation state: in a salt it's usually smaller, and in an alloy it also counts how the atoms share the space.", "Our own script averages the atoms' charges, and gives any maximum of the density on a bond between two like atoms of a non-metal or metalloid to those atoms.", "The remaining notes are on the crystal's structure and ground state.", "Without a U, the gap in r²SCAN+rVV10 of a compound with moments on an open d shell can be several times too narrow.", "r²SCAN+rVV10 can choose the wrong magnetic order, or give one to a crystal that really has none."], "caution": "The crystal's structure or ground state is in some doubt; see the notes after the results.", "structure": {"cell": {"a": 6.288, "b": 6.548, "c": 7.566, "alpha": 107.43, "beta": 89.35, "gamma": 99.48}, "sites": [["Li", "1a", 0, 0, 0], ["Tc", "1a", -0.0352, 0.9936, 0.4679], ["Tc", "1a", 0.4978, 1.0022, 0.7138], ["Br", "1a", 0.1152, 0.7687, 0.6547], ["Br", "1a", 0.0873, 0.747, 0.1789], ["Br", "1a", 0.3714, 0.2444, 1.0044], ["Br", "1a", 0.3492, 0.221, 0.5259], ["Br", "1a", 0.6034, 0.7669, 0.8842], ["Br", "1a", 0.6073, 0.7482, 0.4097], ["Br", "1a", 0.8572, 0.2505, 0.7743], ["Br", "1a", 0.8634, 0.2358, 0.3039]], "relaxed_in": "r²SCAN+rVV10", "starting_structure": "a calculated one from the Alexandria database"}, "values": {"mean_charges_e": {"Li": 0.9, "Tc": 1.29, "Br": -0.43}, "charges_of_unlike_sites_e": {"Br1": -0.45, "Br2": -0.49, "Br3": -0.5, "Br4": -0.39, "Br5": -0.45, "Br6": -0.35, "Br7": -0.41, "Br8": -0.44}, "mean_basin_volumes_Å3": {"Li": 3.7, "Tc": 14.2, "Br": 32.6}}, "ground_state": {"method": "r²SCAN+rVV10", "program": "our DFT code", "energy_above_hull_meV_per_atom": 20, "magnetic_order": "antiferromagnetic"}, "notes_on_the_results": {"notes": ["The remaining notes are on the crystal's structure and ground state.", "The crystal's relaxation moved far from the starting structure."]}, "run_times": {"this_property": ["Our DFT code, r²SCAN+rVV10 single point with Bader charges (22 atoms, 72 k-points, spin-polarised): 2.1 min on 16 vCPUs (Intel Xeon)."]}}